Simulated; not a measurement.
{"formula": "FrPO2N2H4", "space_group": "P4_32_12", "property": "electric field gradients and quadrupole couplings", "method": {"name": "r²SCAN", "program": "dft", "known_error": "In our tests on 74 crystals, 83 quadrupole couplings of various elements lay typically 10% from the measured ones, and within 25% four times in five, though small ones can be far off."}, "notes": ["The gradients are for atoms at rest. Vzz is the tensor's principal value of largest size. A coupling is the size of eQVzz/h, for the isotope's tabulated quadrupole moment Q (Stone, IAEA, INDC(NDS)-0833, 2021). A site's number counts its element's sites in the structure's order.", "We haven't compared a gradient at Fr with measurement, so the known error doesn't cover it.", "Our tests had no ²H, and no ¹⁴N in a molecule. Where water or a CH₃, NH₃ or NH₄ group turns, a measured coupling is an average, and can be far smaller.", "The values leave out spin–orbit coupling.", "The remaining notes are on the crystal's structure and ground state.", "Nearly all the compounds of Fr from which the hull is built are copies of like elements' compounds, so a missing competing phase is likelier than usual.", "The gap in r²SCAN is typically 20 to 30% too narrow, by our tests."], "values": {"sites": {"Fr": {"Vzz_1e21_V_per_m2": -4.33, "asymmetry": 0.7}, "P": {"Vzz_1e21_V_per_m2": -4.09, "asymmetry": 0.78}, "O": {"Vzz_1e21_V_per_m2": 7.55, "asymmetry": 0.19, "isotope": "17O", "quadrupole_coupling_size_MHz": 4.67, "highest_NQR_line_MHz": 1.39}, "N": {"Vzz_1e21_V_per_m2": -7.61, "asymmetry": 0.14, "Vzz_axis": "at 73° to the line to its nearest atom, an H", "isotope": "14N", "quadrupole_coupling_size_MHz": 3.76, "highest_NQR_line_MHz": 2.95}, "H1": {"Vzz_1e21_V_per_m2": 3.49, "asymmetry": 0.13, "isotope": "2H", "quadrupole_coupling_size_MHz": 0.241, "highest_NQR_line_MHz": 0.189}, "H2": {"Vzz_1e21_V_per_m2": 3.34, "asymmetry": 0.14, "isotope": "2H", "quadrupole_coupling_size_MHz": 0.231, "highest_NQR_line_MHz": 0.181}}}, "structure": {"cell": {"a": 5.707, "c": 15.596}, "sites": [["Fr", "4a", 0.1467, 0.1467, 0], ["P", "4a", 0.6053, 0.6053, 0], ["O", "8b", 0.1503, 0.128, 0.2082], ["N", "8b", 0.1395, 0.6922, 0.1718], ["H", "8b", 0.0219, 0.3677, 0.4409], ["H", "8b", 0.2112, 0.2184, 0.6129]], "relaxed_in": "r²SCAN", "starting_structure": "a guess, made by putting other elements into another crystal's structure, with its cell estimated from like compounds, by learned potentials and a fit to DFT's volumes"}, "ground_state": {"method": "r²SCAN", "program": "dft", "energy_above_hull_meV_per_atom": 0, "magnetic_order": "none"}, "notes_on_the_results": {"notes": ["Among the atoms of N, Vzz lies along 8 different directions.", "By Löwdin's projections, N's p orbital along the axis of Vzz holds 1.78 electrons, and the two across it 1.34 each on average. These counts move charge from anions to cations, so they compare only between sites with like neighbours, and to about 0.03 electron. In our tests such counts followed large changes of a gradient, but not always those of about 10%."]}, "run_times": {"this_property": ["r²SCAN single point with electric field gradients (40 atoms, 100 k-points): 18 s on 16 vCPUs (Intel Xeon).", "r²SCAN single point (40 atoms, 100 k-points): 43 s on 16 vCPUs (Intel Xeon).", "Together these used 16 vCPU-minutes."]}}